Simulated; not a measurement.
{"formula": "Mg2Pd4SnSb", "space_group": "R-3m", "property": "Mössbauer parameters", "of": {"nucleus": "121Sb"}, "method": {"name": "r²SCAN", "program": "dft", "known_error": "In our tests its isomer shifts missed 16 measured ones by 0.5 mm/s on average, and its quadrupole couplings missed 83 measured ones of various elements, three of them Sb's, by 10% in the median."}, "notes": ["The parameters are for atoms at rest. Velocities are for the γ ray of 37.13 keV. The coupling is eQVzz, for the ground level's tabulated quadrupole moment Q of −543 mb (Stone, IAEA, INDC(NDS)-0833, 2021).", "The isomer shift is against InSb, from the density at the nucleus by a straight line that is fitted to the measured shifts of 16 sites. In our tests that line put InSb itself at +0.47 mm/s, and not at zero. How well it ranks similar crystals hasn't been tested.", "Spin–orbit coupling is left out, which can move the gradients at and beside Sn and Sb. In our tests it moved some heavy elements' by next to nothing, and Bi's in Bi₂Se₃ by over half."], "caution": "Some of these results are doubtful; see the notes after them.", "values": {"sites": {"Sb": {"isomer_shift_mm_per_s": 1.32, "quadrupole_coupling_mm_per_s": -0.64, "Vzz_1e21_V_per_m2": 1.47, "asymmetry": 0, "Vzz_axis": "along c (towards a neighbouring Pd)"}}}, "structure": {"cell": {"a": 4.566, "c": 22.446}, "sites": [["Mg", "6c", 0, 0, 0.2507], ["Pd", "6c", 0, 0, 0.1241], ["Pd", "6c", 0, 0, 0.3742], ["Sn", "3a", 0, 0, 0], ["Sb", "3b", 0, 0, 0.5]], "relaxed_in": "r²SCAN", "starting_structure": "a calculated one from the Alexandria database"}, "ground_state": {"method": "r²SCAN", "program": "dft", "energy_above_hull_meV_per_atom": 25, "magnetic_order": "none"}, "notes_on_the_results": {"notes": ["At Sb, a coarser mesh of k-points changes the quadrupole coupling by 0.15 mm/s.", "By Löwdin's projections, Sb's valence shell holds 1.64 s and 3.83 p electrons, of which the p orbital along the axis of Vzz holds 1.27 electrons, and the two across it 1.28 each on average. These counts move charge from anions to cations, so they compare only between sites with like neighbours, and to about 0.03 electron. In our tests an imbalance of under 0.2 electron followed the gradient poorly. In a few test crystals an s electron was worth about −19 mm/s of shift, and a p electron +1."]}, "run_times": {"this_property": ["r²SCAN single point with electric field gradients (8 atoms, 2,916 k-points): 13 s on 16 vCPUs (AMD EPYC).", "r²SCAN single point with electric field gradients (8 atoms, 1,372 k-points): 24 s on 4 vCPUs (AMD EPYC).", "r²SCAN single point (8 atoms, 864 k-points): 26 s on 4 vCPUs (AMD EPYC).", "Together these used 6.8 vCPU-minutes."]}}